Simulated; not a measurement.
{"material": "amorphous As₁₇Ge₁₀Te₇₃", "family": "selector and phase-change alloys", "design": {"base": "Te", "second": "As", "second_percent": 17, "third": "Ge", "third_percent": 10, "fourth": null, "fourth_percent": 0}, "nominal_atomic_percent": {"As": 17.0, "Ge": 10.0, "Te": 73.0}, "method": "One cell of this glass, which learned potentials quenched from the melt and DFT then relaxed. One cell's values scatter about the glass's. The melts were cooled under a load, which was chosen to bring six trial glasses near their measured densities. So fast a quench leaves more disorder than a real glass has, and the composition may really crystallise or unmix. VASP then calculated the cells in r²SCAN+rVV10 at one k-point, without spin. A cell counts as relaxed if no force is over 0.15 eV/Å. A learned potential proposes how the ions follow a strain or a field, and directions in which it slides are pinned. That can leave one cell's modulus a fifth too high. The moduli are Voigt's averages, an upper bound. Neighbours are counted within 0.4 Å of the sum of their covalent radii but not across four-membered rings, and their means are over the atoms. The mean bond length averages each kind of bond's median. The formation energy is from the elements' crystals and molecules, whose runs had their own cutoff and k-meshes, with no correction. The electrons' responses are plain r²SCAN's. The spectrum is of independent electrons on a finer mesh, with the empty bands raised by HSE06's shift. Tauc's line is fitted where α is 100,000 to 400,000 per cm. The index is at 1550 nm, from that spectrum alone. The index leaves out the defects' absorption, below the Tauc gap or under 0.25 eV in r²SCAN. A nearly gapless cell's index can be a fifth from the others'.", "check_against_measurements": {"summary": "Against measurements on chalcogenide films and glasses, this method's mean error, and its root-mean-square error in a change, were: density 3% low and 4% (32 cases, and 1 with no value); Young's modulus 14% low and 20% (32 cases); index 7% high and 11% (18 cases); dielectric constant κ 4% high and 24% (8 cases, and 2 with no value); Tauc gap 22% low and 29% (27 cases). Over amorphous materials of all sorts, they were 1% high and 2% for 50 bond lengths, and 1% high and 13% for 53 coordination numbers. Between like materials the Tauc gap did no better than predicting no change. There were too few cases to judge dielectric constant κ. No formation energy or thermal conductivity was compared.", "properties": {"density": {"bar": "met", "least_change_taken_as_resolved": "10%"}, "Young's modulus": {"bar": "missed, with an error in a change of 20%, against a bar of 13% and 44% for predicting no change", "least_change_taken_as_resolved": "22%"}, "refractive index": {"bar": "missed, with an error in a change of 11%, against a bar of 3.5% and 22% for predicting no change", "least_change_taken_as_resolved": "13%"}, "mean bond length": {"bar": "missed, with an error in a change of 2.7% among films, against a bar of 2% and 22% for predicting no change", "least_change_taken_as_resolved": "4%"}, "mean coordination number": {"bar": "missed, with an error in a change of 13% (15% among films), against a bar of 10% and 69% for predicting no change", "least_change_taken_as_resolved": "17%"}}, "failed": {"Tauc gap, between like materials": "an error in a change of 29%, against a bar of 9% and 24% for predicting no change"}}, "atoms_in_the_cell": {"As": 16, "Ge": 10, "Te": 71}, "density_g_per_cm3": 5.441, "youngs_modulus_gpa": 17.82, "mean_coordination": 2.412, "mean_bond_length_angstrom": 2.691, "formation_energy_ev_per_atom": 0.091, "refractive_index": 4.555, "tauc_gap_ev": 0.563, "bulk_modulus_gpa": 15.029, "shear_modulus_gpa": 6.841, "electronic_dielectric_constant": 16.325, "hse06_gap_between_levels_at_gamma_ev": 0.863, "failures": [], "structure_from_the_learned_potential": {"cubic_cell_side_angstrom": 14.859, "positions_angstrom": {"As": [[11.343, 0.37, 2.608], [9.162, 5.236, 8.686], [4.928, 4.043, 11.265], [0.384, 8.767, 7.564], [11.27, 13.696, 7.525], [12.146, 3.589, 10.451], [12.427, 7.692, 12.808], [13.954, 8.597, 3.999], [8.905, 14.547, 2.765], [10.888, 2.81, 2.473], [2.377, 9.36, 6.232], [6.686, 6.107, 1.998], [11.281, 10.399, 8.92], [0.336, 4.283, 8.327], [11.941, 9.856, 4.919], [1.742, 12.778, 1.645]], "Ge": [[5.672, 6.396, 8.378], [0.149, 11.264, 0.453], [0.689, 8.004, 11.429], [10.46, 0.078, 11.048], [3.132, 3.526, 1.041], [6.693, 13.076, 11.659], [2.53, 2.116, 5.838], [11.433, 7.661, 1.467], [10.417, 3.119, 8.706], [11.047, 7.0, 10.908]], "Te": [[5.583, 12.441, 0.736], [13.513, 9.594, 11.296], [1.696, 4.451, 3.016], [6.223, 11.086, 5.392], [6.04, 10.958, 13.165], [14.344, 12.446, 13.075], [12.94, 11.443, 2.1], [8.752, 3.004, 0.947], [6.841, 4.099, 8.259], [13.299, 12.203, 6.692], [8.482, 0.346, 0.258], [3.25, 13.869, 14.669], [12.444, 6.17, 8.872], [7.743, 2.482, 4.867], [5.152, 13.494, 4.409], [14.694, 6.845, 5.799], [0.416, 8.663, 0.285], [8.494, 8.392, 13.864], [5.678, 12.609, 9.208], [5.266, 7.38, 3.833], [9.902, 6.176, 14.804], [11.032, 2.668, 6.204], [1.198, 11.698, 9.434], [5.068, 6.696, 10.921], [12.457, 13.765, 9.85], [10.202, 8.172, 3.708], [4.561, 1.571, 2.012], [11.521, 1.915, 12.571], [11.403, 10.023, 0.281], [14.366, 5.926, 12.511], [14.825, 1.799, 2.63], [9.608, 9.129, 10.505], [3.506, 10.961, 2.466], [12.63, 3.787, 0.669], [11.637, 14.589, 0.078], [5.425, 9.773, 9.588], [2.253, 0.349, 7.935], [5.226, 3.369, 4.075], [3.007, 3.701, 8.108], [6.779, 0.074, 6.176], [0.955, 10.501, 4.312], [9.218, 5.188, 11.321], [13.527, 6.125, 1.943], [3.26, 11.286, 11.311], [5.876, 0.488, 12.719], [14.532, 14.65, 14.836], [1.748, 2.683, 13.843], [11.142, 8.498, 7.074], [2.422, 9.074, 13.141], [0.74, 14.534, 4.213], [10.871, 5.336, 5.202], [5.039, 0.766, 8.742], [7.031, 8.432, 7.56], [9.252, 12.905, 12.187], [8.904, 12.003, 2.131], [2.782, 7.15, 2.559], [3.653, 6.045, 6.732], [4.5, 5.699, 0.24], [6.142, 3.903, 13.585], [8.803, 1.14, 9.361], [8.893, 11.648, 5.015], [2.538, 4.737, 12.19], [14.228, 0.273, 6.622], [8.148, 5.461, 4.615], [1.967, 7.491, 9.234], [14.792, 3.134, 5.951], [14.376, 2.309, 9.8], [2.734, 11.851, 7.138], [9.318, 11.988, 8.116], [3.602, 0.769, 11.213], [6.87, 8.628, 1.317]]}}, "structure_relaxed_by_dft": {"cubic_cell_side_angstrom": 14.966, "positions_angstrom": {"As": [[11.694, 0.571, 2.429], [9.147, 5.249, 8.766], [4.814, 3.801, 11.184], [0.324, 8.8, 7.592], [11.053, 14.152, 7.783], [12.351, 3.755, 10.401], [12.531, 7.702, 12.832], [14.213, 8.594, 3.959], [9.285, 14.734, 2.79], [11.148, 3.007, 2.265], [2.288, 9.43, 6.216], [6.662, 6.276, 2.904], [11.535, 10.634, 8.734], [0.391, 4.189, 8.09], [12.134, 9.764, 4.837], [1.631, 13.007, 1.666]], "Ge": [[5.648, 6.18, 8.302], [0.143, 11.395, 0.397], [0.737, 7.877, 11.396], [10.663, 0.109, 11.351], [3.272, 3.745, 0.859], [6.853, 12.903, 11.993], [2.524, 1.697, 5.938], [11.449, 7.92, 1.373], [10.5, 3.177, 8.82], [11.155, 7.068, 10.911]], "Te": [[5.571, 12.594, 0.981], [13.72, 9.527, 11.284], [1.812, 4.906, 2.725], [6.355, 11.404, 5.291], [6.147, 10.964, 13.695], [14.513, 12.495, 13.06], [12.905, 11.602, 1.86], [8.797, 3.127, 1.006], [6.935, 3.908, 8.438], [12.588, 12.799, 6.089], [8.547, 0.444, 0.357], [3.378, 13.953, 14.91], [12.579, 6.055, 8.965], [7.659, 2.258, 4.375], [5.275, 13.929, 4.76], [14.737, 6.869, 5.853], [0.55, 8.778, 0.174], [8.042, 7.711, 14.173], [5.753, 12.155, 9.658], [4.94, 7.711, 4.314], [10.243, 6.042, 14.913], [11.013, 2.905, 6.227], [1.514, 11.67, 9.789], [4.888, 6.47, 10.805], [12.578, 13.907, 9.912], [10.162, 8.59, 3.541], [4.449, 1.715, 1.986], [11.661, 2.068, 12.933], [11.644, 10.106, 14.877], [14.492, 5.92, 12.665], [14.93, 1.967, 2.262], [10.049, 9.397, 10.547], [3.248, 11.333, 2.943], [12.759, 3.895, 0.405], [11.797, 14.799, 14.865], [6.192, 9.399, 10.259], [1.45, 0.004, 7.791], [5.199, 3.456, 4.037], [2.938, 3.438, 8.178], [6.977, 0.477, 6.355], [0.997, 11.158, 4.712], [9.142, 5.485, 11.401], [13.563, 6.625, 2.179], [3.395, 11.149, 11.815], [5.91, 0.304, 12.713], [14.666, 14.841, 14.661], [1.768, 2.678, 13.966], [11.252, 8.63, 7.045], [2.58, 8.739, 13.178], [0.494, 14.727, 3.905], [10.54, 5.481, 5.184], [4.318, 0.136, 8.744], [7.145, 8.288, 7.82], [9.436, 12.959, 12.427], [9.352, 12.16, 2.364], [2.865, 7.521, 2.423], [3.752, 5.68, 6.512], [4.94, 5.604, 0.001], [6.228, 3.718, 13.425], [8.973, 1.182, 9.655], [9.06, 11.973, 5.209], [2.462, 4.546, 12.085], [13.864, 0.494, 6.179], [7.828, 6.101, 5.337], [1.985, 7.431, 9.153], [0.178, 3.22, 5.629], [14.357, 2.239, 9.539], [3.34, 11.334, 7.705], [9.375, 12.177, 8.367], [3.506, 0.454, 11.356], [7.204, 8.639, 1.664]]}}, "run_times": ["melt and quench on a learned NEP in LAMMPS, and an anneal on PET-MAD-S 1.6, 6 runs (97 to 103 atoms): 649 to 767 s each on 4 vCPUs (Intel Xeon).", "r²SCAN+rVV10 relaxation in VASP, 6 runs (97 to 103 atoms): 876 to 5,703 s each on 16 vCPUs (AMD EPYC, Intel Xeon).", "r²SCAN response to a field in VASP, with no result, 3 runs: 79 to 147 s each on 16 vCPUs (AMD EPYC, Intel Xeon).", "r²SCAN+rVV10 elastic constants in VASP, 6 runs (97 to 103 atoms): 899 to 2,922 s each on 16 vCPUs (AMD EPYC, Intel Xeon).", "HSE06 levels in VASP, 4 runs (97 to 103 atoms): 152 to 304 s each on 16 vCPUs (AMD EPYC, Intel Xeon).", "r²SCAN optical spectrum in VASP, 4 runs (97 to 103 atoms): 481 to 1,307 s each on 16 vCPUs (AMD EPYC, Intel Xeon).", "r²SCAN response to a field in VASP (97 atoms): 2,763 s on 16 vCPUs (AMD EPYC).", "r²SCAN+rVV10 force constants in VASP (97 atoms): 660 s on 16 vCPUs (AMD EPYC)."]}